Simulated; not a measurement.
{"molecule": "AsH2(SMe)", "what": "The cross section and rate for the ionisation of (methanethiolato)arsine by electrons, with its polarisability, in the gas", "formula": "CH5AsS", "ligands": {"SMe": "methanethiolato"}, "about": "Each species is calculated as one molecule in vacuum, in its lowest form found. Molecules are chosen to fill series, and some have never been made.", "series": ["The ions of MH2(SMe), in the gas", "The ions of As(SMe)X2, in the gas", "The ions of AsH2X, in the gas", "The ions of AsH₃₋ₙ(SMe)ₙ, in the gas"], "method": {"structure": "The lowest form found of the neutral, a singlet, from starts that the learned potential OrbMol-v2 proposed. It was relaxed in ωB97X-D3(BJ), in PySCF.", "cross_section": "The binary-encounter-Bethe (BEB) model of Kim and Rudd (Phys. Rev. A 50, 3954), a formula with no fitted constant, on the binding and kinetic energies of Hartree–Fock orbitals from PySCF 2.15.1. Those are in def2-TZVP. The level with the largest share (96%) of the orbital that ωB97X-D3(BJ)'s ion lacks is moved to ωB97M-V's vertical ionisation energy, as is any that lies above that, and the others keep Hartree–Fock's energies, which are often too deep. The rates depend strongly on those levels, so they're rougher than the peak. It's the total over all the ions that a collision gives, but leaves out excitation followed by autoionisation. Orbitals of like energies are listed together. Atoms beyond Ne have that basis uncontracted, and SBKJC core potentials, after Huo and Kim (Chem. Phys. Lett. 319, 576). Ionisation from those cores is left out.", "on_G₀W₀'s_levels": "The same sum, on ωB97X-D3(BJ)'s orbitals in that basis, with their binding energies from PySCF's G₀W₀ (density-fitted, by analytic continuation), and with no level moved. Each estimates a band of the photoelectron spectrum, without spin–orbit coupling, though beyond about 20 eV a real band often breaks up into satellites. Levels that DFT puts deeper than 40 eV only keep DFT's energies, and are marked so. A level's make-up is Löwdin's, in the free atoms' orbitals.", "dipole_and_polarisability": "ωB97M-V without its VV10 term, in PySCF, with all electrons in x2c-TZVPPall and diffuse functions. The polarisability is the electronic part alone, from the dipole in small static fields."}, "checks_against_measurements": ["On 13 measured peak cross sections of main-group molecules (etchants, CO2 and halides of Si, Ga, Ge and Sn), BEB on Hartree–Fock's levels is off by a mean of 1.54 Å² (20.6%), and it misses the limits that were set beforehand (20% in values, 50% in their differences, and 85% of those with the right sign). Its mean signed error is -9.8%, and its largest is 3.71 Å². Its differences between related molecules are 38% off, and 10 of the 11 that are clearly not zero have the right sign. On those 13, BEB on G₀W₀'s levels is off by 22.7%, and misses the limits too. On 7 more (alcohols, oxides of nitrogen and C2H2), which are too few to judge, the two are off by 12.5% and 20.6%, or 16.1% and 19.5% with a rough value for SiMe4.", "The rates, and the cross sections away from the peak, aren't checked.", "On 240 measured photoelectron bands up to 20 eV, of 50 small closed-shell molecules with no metal (matched in order), G₀W₀ is off by a mean of 0.24 eV (1.6%) and at most 1.0 eV, which passes the limit of 3% that was set beforehand. On 58 measured first bands of closed shells, many with heavy atoms, G₀W₀ is off by a mean of 0.15 eV (1.3%) and at most 0.5 eV, which passes the limit of 3% that was set beforehand. Radicals' aren't checked.", "On 16 measured polarisabilities (of hydrides, halides, three metallocenes and OsO4), ωB97M-V is off by a mean of 0.31 Å³ (3.6%), which passes the limit of 6% that was set beforehand, as do its trends. It had no case like this one, so this counts as unchecked."], "vertical_ionisation_energy_eV": {"ωB97M-V": 9.01, "PBE0-D3(BJ)": 8.92, "r²SCAN-D4": 8.88, "B2GP-PLYP-D3(BJ)": 8.98, "CCSD(T)": 9.09}, "Hartree–Fock_orbitals_[binding_eV,kinetic_eV,electrons]": [[9.6, 20.0, 2, "moved to the ionisation energy"], [10.2, 16.0, 2], [11.5, 20.0, 2], [13.8, 15.8, 2], [14.2, 21.9, 2], [16.2, 24.6, 4], [21.2, 15.1, 2], [24.2, 20.3, 2], [28.3, 21.5, 2], [306.3, 436.0, 2]], "BEB_cross_section_Å²": {"10 eV": 0.219, "12 eV": 1.04, "15 eV": 2.62, "20 eV": 5.36, "30 eV": 8.88, "50 eV": 11.3, "70 eV": 11.4, "100 eV": 10.7, "200 eV": 7.98, "500 eV": 4.47, "1000 eV": 2.66}, "its_peak": {"eV": 62, "Å²": 11.5}, "BEB_rate_coefficient_for_Maxwellian_electrons_m³_per_s": {"kT = 2 eV": {"value": 5e-16, "with_the_methods'_highest_and_lowest_ionisation_energies": [4.9e-16, 5.3e-16]}, "kT = 3 eV": {"value": 3.6e-15, "with_the_methods'_highest_and_lowest_ionisation_energies": [3.5e-15, 3.7e-15]}, "kT = 5 eV": {"value": 2e-14, "with_the_methods'_highest_and_lowest_ionisation_energies": [2e-14, 2.1e-14]}, "kT = 10 eV": {"value": 9.3e-14, "with_the_methods'_highest_and_lowest_ionisation_energies": [9.2e-14, 9.4e-14]}}, "on_G₀W₀'s_levels": {"G₀W₀_levels_[binding_eV,kinetic_eV,electrons,make-up]": [[9.2, 20.4, 2, "86% S 3p"], [10.1, 16.6, 2, "65% As 4p"], [11.1, 20.5, 2, "56% S 3p"], [13.2, 16.3, 2, "49% H 1s, 41% As 4p"], [13.5, 22.1, 2, "37% S 3p, 27% C 2p"], [15.1, 24.6, 4, "54% C 2p, 32% H 1s"], [19.0, 16.8, 2, "28% S 3s, 24% As 4s"], [21.5, 20.9, 2, "32% As 4s, 25% H 1s"], [24.4, 20.4, 2, "37% S 3s, 28% C 2s"], [280.3, 435.5, 2, "99% C 1s", "DFT's"]], "BEB_cross_section_Å²": {"10 eV": 0.168, "12 eV": 1.06, "15 eV": 2.77, "20 eV": 5.78, "30 eV": 9.64, "50 eV": 12.1, "70 eV": 12.2, "100 eV": 11.4, "200 eV": 8.47, "500 eV": 4.73, "1000 eV": 2.8}, "its_peak": {"eV": 61, "Å²": 12.3}, "BEB_rate_coefficient_for_Maxwellian_electrons_m³_per_s": {"kT = 2 eV": 5.1e-16, "kT = 3 eV": 3.7e-15, "kT = 5 eV": 2.2e-14, "kT = 10 eV": 1e-13}, "agreement": "Its first level, at 9.19 eV, is 2% above ωB97M-V's vertical ionisation energy. Its peak is 7% above that on Hartree–Fock's levels, and its rate at kT = 3 eV is 5% above theirs."}, "in_ωB97M-V": {"dipole_moment_D": 1.61, "mean_polarisability_Å³": 10.2}, "atoms_in_ωB97X-D3(BJ)_Å": "As 0.000 0.000 0.000; H 0.443 -1.169 0.866; H -1.470 -0.259 0.290; C -0.776 -2.610 -1.561; S 0.075 -1.062 -1.939; H -1.803 -2.417 -1.249; H -0.785 -3.207 -2.475; H -0.249 -3.158 -0.780", "run_times": ["ωB97X-D3(BJ) relaxations of a neutral species, with its vibrations, and its single points in four functionals and with spin–orbit coupling, and its ions at that structure, its Hartree–Fock orbitals and its dipole in small fields, in PySCF (8 atoms): 322 s on 4 vCPUs (AMD EPYC).", "ωB97X-D3(BJ) single points of a neutral and its cation, with the neutral's Hartree–Fock orbitals and G0W0 levels, in PySCF (8 atoms): 46 s on 4 vCPUs (Intel Xeon)."]}